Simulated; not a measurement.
{"material": "TaNi₂ on SiGe(001)", "family": "metallic compounds on silicon and germanium", "design": {"semiconductor": "SiGe", "face": "(001)", "contact": "TaNi2"}, "name": "TaNi₂ on SiGe(001)", "semiconductor": "SiGe", "semiconductor_face": "(001)", "contact": "TaNi2", "contact_structure": "relaxed from COD 1522278", "contact_space_group": "I4/mmm", "spin": "none, so any magnetic order is left out", "terminating_element": null, "segregated_element": null, "method": "Periodic cells of alternating semiconductor and contact, each with two interfaces and its own orientation of the contact, which takes the strain. The learned potential PET-MAD chose each cell's endings and arrangement. Our DFT code then relaxed all but the semiconductor's middle in r²SCAN (PAW, 480 eV). A barrier joins r²SCAN's Fermi level to the bulk's HSE06 band edges through the electrostatic potential in that middle, with spin–orbit coupling in the valence edge. It and the interface energy are means of the cell's two interfaces. The interface energy is against the bulk semiconductor and the strained contact, whose strain energy is the learned potential's, at the chemical potentials given, which are in the middle of any range that is left free, and against the pure element for any added atoms. That with no reservoir has each cell at the potentials that favour it least, of those that the two crystals allow. A relaxation has settled once its forces are under 0.12 eV/Å and the next step promises under 0.03 eV, or once they are under 0.35 eV/Å and two steps have gained under 0.03 eV.", "check_against_measurements": {"summary": "This method failed its comparison with measurements on such contacts. Against published barriers of 12 compound contacts on Si and Ge, half of them sputtered nitrides and most with one reading, it was 0.30 eV off (root mean square). The difference between two contacts was 0.36 eV off, which is worse than the 0.26 eV of predicting none, and had the right sign in only 7 of 18 pairs that differ by 0.2 eV or more. Three of the nitrides, including the worst miss, had an amorphous layer at the interface, which the calculation lacks, but it fails without them too. SiGe and interface energies are unchecked. So these values are this method's, and aren't known to be a real contact's.", "properties": {}}, "notes": ["every interface is clean and at 0 K; the search lets the outer 3 to 4 Å of each crystal mix, which for a reactive metal can take up most or all of the contact, as that may be only 11 Å thick", "the search is short and can miss the lowest arrangement, and the barriers have no image lowering or band bending", "the k-mesh is shifted to leave out the zone's centre, so states at a band's very edge aren't sampled; a negative barrier means that the Fermi level lies in the band, and its size is rough", "VASP supplied the band edges' small steps from the k-mesh to the true extrema, and the spin–orbit shift", "SiGe is an ordered crystal, which stands for the alloy with equal parts"], "caution": "Some of these results are doubtful; see the notes after them.", "electron_barrier_eV": 0.71, "hole_barrier_eV": 0.33, "hse06_band_gap_eV": 1.03, "interface_energy_J_per_m2": 0.57, "interface_energy_with_no_reservoir_J_per_m2": 0.83, "values_are": "means over the cells", "cells_without_a_result": 0, "barrier_standard_error_eV": 0.08, "barrier_standard_error_is": "from the 0.14 eV by which such a contact's cells usually scatter", "chemical_potentials_against_the_elements_eV": {"Si": 0.01, "Ge": 0.01, "Ta": -0.49, "Ni": -0.24}, "cells": [{"contact_face": "(001)", "contact_strains_percent": [-1.4, -1.4], "area_angstrom2": 76.9, "formula": "Ge44Ni66Si51Ta24", "electron_barrier_eV": 0.85, "hole_barrier_eV": 0.19, "interface_energy_J_per_m2": 0.64, "rough_electron_barriers_at_the_semiconductors_upper_and_lower_faces_from_the_field_in_its_middle_eV": [0.66, 1.03], "k_mesh": [4, 4, 1], "largest_force_eV_per_angstrom": 0.04, "relaxation_settled": true, "thickest_mixed_layer_angstrom": 3.2, "contact_atoms": 90, "contact_atoms_over_3.6_angstrom_from_the_semiconductors": 45, "structure_from_the_learned_potential": {"lattice_angstrom": [[3.921, 7.841, 0.0], [-7.841, 3.921, 0.0], [-5.073, -2.19, 39.475]], "species": ["Ta", "Ta", "Ta", "Ta", "Ta", "Ta", "Ta", "Ta", "Ni", "Ni", "Ni", "Ni", "Ni", "Ni", "Ni", "Si", "Ni", "Ni", "Ni", "Ni", "Ni", "Ni", "Ni", "Ni", "Si", "Si", "Si", "Si", "Ge", "Si", "Ge", "Ni", "Ni", "Ge", "Ge", "Ge", "Si", "Si", "Si", "Si", "Si", "Ge", "Ge", "Ge", "Ge", "Ge", "Si", "Si", "Si", "Si", "Si", "Ge", "Ge", "Ge", "Ge", "Ge", "Si", "Si", "Si", "Si", "Si", "Ge", "Ge", "Ge", "Ge", "Ge", "Si", "Si", "Si", "Si", "Si", "Ge", "Ge", "Ge", "Ge", "Ge", "Si", "Si", "Si", "Si", "Si", "Ge", "Ge", "Ge", "Ge", "Ge", "Si", "Si", "Si", "Si", "Si", "Ge", "Ge", "Ge", "Ge", "Ge", "Si", "Si", "Si", "Si", "Si", "Ge", "Ge", "Ge", "Ge", "Ge", "Si", "Si", "Si", "Si", "Si", "Ge", "Ni", "Ni", "Ge", "Ge", "Ni", "Ni", "Ni", "Ni", "Si", "Ni", "Si", "Ni", "Ni", "Si", "Ge", "Si", "Si", "Ni", "Ni", "Ni", "Ni", "Ni", "Ni", "Ni", "Ni", "Ta", "Ta", "Ta", "Ta", "Ta", "Ta", "Ta", "Ta", "Ni", "Ni", "Ni", "Ni", "Ni", "Ni", "Ni", "Ni", "Ni", "Ni", "Ni", "Ni", "Ni", "Ni", "Ni", "Ni", "Ta", "Ta", "Ta", "Ta", "Ta", "Ta", "Ta", "Ta", "Ni", "Ni", "Ni", "Ni", "Ni", "Ni", "Ni", "Ni", "Ni", "Ni", "Ni", "Ni", "Ni", "Ni", "Ni", "Ni"], "cartesian_positions_angstrom": [[-3.175, 7.088, -15.597], [-6.237, 5.965, -15.526], [-2.314, 3.997, -15.516], [-5.124, 3.143, -15.521], [0.712, 5.09, -15.522], [-4.255, 9.885, -15.497], [-1.226, 1.158, -15.467], [-0.35, 7.934, -15.449], [-5.244, 7.863, -14.254], [-4.118, 5.278, -14.256], [-1.338, 5.87, -14.223], [-0.29, 3.213, -14.198], [1.722, 7.142, -14.159], [-7.186, 3.871, -14.162], [-3.257, 1.93, -14.106], [-2.058, 9.335, -13.648], [-3.076, 7.4, -13.02], [-6.313, 5.845, -12.86], [-4.995, 3.481, -12.842], [0.792, 5.218, -12.848], [-2.402, 3.868, -12.762], [-1.078, 1.204, -12.738], [-0.422, 7.799, -12.709], [-4.302, 9.75, -12.689], [-4.119, 5.389, -12.013], [-5.367, 7.782, -12.011], [-0.259, 3.393, -11.944], [1.712, 7.152, -11.873], [-1.527, 5.862, -11.856], [-7.087, 3.811, -11.83], [-3.478, 1.996, -11.579], [-2.048, 9.672, -11.266], [0.165, 6.305, -10.448], [-4.011, 9.012, -10.248], [-0.171, 1.703, -10.243], [-3.919, 6.449, -9.887], [-1.332, 9.746, -9.107], [-2.508, 1.906, -9.103], [1.82, 5.854, -9.052], [-1.636, 5.973, -9.047], [-6.0, 5.886, -8.851], [-2.01, 3.922, -7.76], [1.944, 7.828, -7.669], [-5.832, 3.825, -7.666], [-1.844, 7.892, -7.608], [1.852, 3.96, -7.541], [0.053, 7.831, -6.199], [-3.905, 3.938, -6.257], [-3.908, 7.854, -6.278], [0.012, -0.008, -6.286], [-0.107, 3.913, -6.235], [-3.921, 1.96, -4.852], [-3.921, 5.881, -4.852], [-3.921, 9.802, -4.852], [0.0, 1.96, -4.852], [0.0, 5.881, -4.852], [1.96, 5.881, -3.465], [-1.96, 1.96, -3.465], [-1.96, 5.881, -3.465], [-1.96, 9.802, -3.465], [-5.881, 5.881, -3.465], [1.96, 7.841, -2.079], [-1.96, 3.921, -2.079], [-1.96, 7.841, -2.079], [-5.881, 3.921, -2.079], [1.96, 3.921, -2.079], [-3.921, 7.841, -0.693], [0.0, 0.0, -0.693], [0.0, 3.921, -0.693], [0.0, 7.841, -0.693], [-3.921, 3.921, -0.693], [-3.921, 9.802, 0.693], [0.0, 1.96, 0.693], [0.0, 5.881, 0.693], [-3.921, 1.96, 0.693], [-3.921, 5.881, 0.693], [-1.96, 5.881, 2.079], [-1.96, 9.802, 2.079], [-5.881, 5.881, 2.079], [1.96, 5.881, 2.079], [-1.96, 1.96, 2.079], [-1.96, 7.841, 3.465], [-5.881, 3.921, 3.465], [1.96, 3.921, 3.465], [1.96, 7.841, 3.465], [-1.96, 3.921, 3.465], [0.0, 3.921, 4.852], [0.0, 7.841, 4.852], [-3.921, 3.921, 4.852], [-3.921, 7.841, 4.852], [0.0, 0.0, 4.852], [0.03, 5.892, 6.244], [-3.962, 1.966, 6.246], [-3.907, 5.882, 6.208], [-3.909, 9.806, 6.254], [-0.016, 1.93, 6.268], [-1.956, 5.914, 7.588], [-5.838, 5.84, 7.618], [-2.023, 1.911, 7.645], [1.991, 5.92, 7.661], [-1.979, 9.83, 7.701], [1.949, 3.89, 8.933], [-1.961, 3.938, 8.913], [-1.875, 7.835, 9.002], [-5.851, 3.949, 9.146], [1.94, 7.84, 9.18], [-3.935, 8.005, 10.277], [-0.028, 3.784, 10.277], [-0.008, 0.882, 10.439], [-3.809, 3.55, 10.412], [0.405, 7.098, 11.026], [-4.317, 10.154, 11.302], [-1.8, 7.499, 11.288], [-6.407, 3.808, 11.902], [-4.11, 5.169, 12.084], [-2.686, 1.776, 11.784], [-0.375, 5.096, 12.067], [-0.388, 2.479, 12.085], [-4.129, 7.452, 12.417], [1.656, 6.236, 12.791], [-1.882, 9.484, 12.471], [-4.187, 3.038, 13.322], [1.456, 4.014, 13.015], [-0.001, 8.138, 13.098], [-5.808, 5.777, 13.479], [-1.832, 3.824, 13.44], [-2.037, 6.785, 13.465], [-0.077, 0.817, 13.544], [-4.125, 9.458, 13.723], [-6.42, 3.474, 14.625], [-0.439, 5.514, 14.587], [-2.16, 1.702, 14.37], [-3.42, 5.057, 14.619], [2.604, 7.136, 14.782], [0.147, 2.966, 14.62], [-1.736, 8.914, 14.724], [-4.218, 7.474, 14.809], [0.448, 7.765, 15.858], [-4.317, 2.865, 15.954], [-5.487, 5.709, 16.051], [1.59, 4.826, 15.883], [-1.57, 3.814, 16.167], [-2.318, 6.783, 16.211], [-3.523, 9.675, 16.279], [-0.416, 0.98, 16.228], [2.323, 6.932, 17.373], [-4.409, 7.534, 17.404], [-1.416, 8.898, 17.378], [-0.317, 5.657, 17.319], [0.529, 3.071, 17.358], [-6.261, 3.674, 17.392], [-3.518, 4.942, 17.376], [-2.489, 1.695, 17.371], [0.332, 7.673, 18.676], [1.674, 4.886, 18.664], [-3.538, 9.637, 18.741], [-2.298, 6.81, 18.708], [-1.574, 3.778, 18.679], [-0.356, 0.967, 18.701], [-5.546, 5.71, 18.7], [-4.251, 2.928, 18.683], [-1.458, 8.79, 20.026], [-0.45, 5.717, 20.007], [2.452, 6.843, 20.012], [-4.385, 7.664, 20.036], [-3.43, 4.872, 20.025], [-2.44, 1.807, 20.006], [0.508, 2.931, 20.004], [-6.35, 3.757, 20.027], [0.384, 7.651, 21.342], [1.624, 4.907, 21.346], [-3.541, 9.602, 21.361], [-2.304, 6.842, 21.368], [-1.578, 3.747, 21.345], [-0.364, 0.996, 21.315], [-5.496, 5.691, 21.367], [-4.29, 2.941, 21.345], [-1.448, 8.866, 22.656], [-0.476, 5.634, 22.658], [2.48, 6.937, 22.63], [-4.391, 7.575, 22.675], [-3.409, 4.954, 22.679], [-2.471, 1.721, 22.618], [0.528, 3.025, 22.632], [-6.37, 3.67, 22.634]]}, "structure_relaxed_in_r2scan": {"lattice_angstrom": [[3.921, 7.841, 0.0], [-7.841, 3.921, 0.0], [-5.103, -2.209, 39.438]], "species": ["Ta", "Ta", "Ta", "Ta", "Ta", "Ta", "Ta", "Ta", "Ni", "Ni", "Ni", "Ni", "Ni", "Ni", "Ni", "Si", "Ni", "Ni", "Ni", "Ni", "Ni", "Ni", "Ni", "Ni", "Si", "Si", "Si", "Si", "Ge", "Si", "Ge", "Ni", "Ni", "Ge", "Ge", "Ge", "Si", "Si", "Si", "Si", "Si", "Ge", "Ge", "Ge", "Ge", "Ge", "Si", "Si", "Si", "Si", "Si", "Ge", "Ge", "Ge", "Ge", "Ge", "Si", "Si", "Si", "Si", "Si", "Ge", "Ge", "Ge", "Ge", "Ge", "Si", "Si", "Si", "Si", "Si", "Ge", "Ge", "Ge", "Ge", "Ge", "Si", "Si", "Si", "Si", "Si", "Ge", "Ge", "Ge", "Ge", "Ge", "Si", "Si", "Si", "Si", "Si", "Ge", "Ge", "Ge", "Ge", "Ge", "Si", "Si", "Si", "Si", "Si", "Ge", "Ge", "Ge", "Ge", "Ge", "Si", "Si", "Si", "Si", "Si", "Ge", "Ni", "Ni", "Ge", "Ge", "Ni", "Ni", "Ni", "Ni", "Si", "Ni", "Si", "Ni", "Ni", "Si", "Ge", "Si", "Si", "Ni", "Ni", "Ni", "Ni", "Ni", "Ni", "Ni", "Ni", "Ta", "Ta", "Ta", "Ta", "Ta", "Ta", "Ta", "Ta", "Ni", "Ni", "Ni", "Ni", "Ni", "Ni", "Ni", "Ni", "Ni", "Ni", "Ni", "Ni", "Ni", "Ni", "Ni", "Ni", "Ta", "Ta", "Ta", "Ta", "Ta", "Ta", "Ta", "Ta", "Ni", "Ni", "Ni", "Ni", "Ni", "Ni", "Ni", "Ni", "Ni", "Ni", "Ni", "Ni", "Ni", "Ni", "Ni", "Ni"], "cartesian_positions_angstrom": [[-3.179, 7.14, -15.504], [-6.18, 5.985, -15.506], [-2.267, 4.029, -15.481], [-5.092, 3.135, -15.493], [0.697, 5.125, -15.506], [-4.235, 9.921, -15.481], [-1.201, 1.168, -15.441], [-0.332, 7.979, -15.443], [-5.249, 7.906, -14.212], [-4.107, 5.257, -14.221], [-1.36, 5.967, -14.202], [-0.241, 3.184, -14.18], [1.708, 7.165, -14.152], [-7.13, 3.869, -14.144], [-3.221, 1.926, -14.066], [-2.112, 9.295, -13.65], [-3.146, 7.375, -12.898], [-6.256, 5.814, -12.83], [-4.971, 3.43, -12.8], [0.754, 5.275, -12.852], [-2.369, 3.86, -12.757], [-0.981, 1.166, -12.716], [-0.463, 7.827, -12.708], [-4.326, 9.777, -12.685], [-4.087, 5.344, -11.985], [-5.491, 7.805, -11.991], [-0.22, 3.393, -11.927], [1.674, 7.228, -11.882], [-1.501, 5.827, -11.832], [-7.05, 3.779, -11.796], [-3.478, 1.971, -11.537], [-2.09, 9.641, -11.256], [0.174, 6.382, -10.434], [-4.063, 8.95, -10.285], [-0.138, 1.682, -10.242], [-3.869, 6.398, -9.868], [-1.336, 9.753, -9.063], [-2.598, 1.921, -9.091], [1.806, 5.84, -9.035], [-1.592, 5.97, -9.013], [-5.974, 5.872, -8.84], [-2.007, 3.92, -7.755], [1.94, 7.833, -7.677], [-5.846, 3.819, -7.643], [-1.861, 7.891, -7.591], [1.856, 3.958, -7.535], [0.048, 7.83, -6.19], [-3.906, 3.94, -6.249], [-3.913, 7.851, -6.263], [0.004, -0.0, -6.278], [-0.102, 3.905, -6.225], [-3.921, 1.96, -4.852], [-3.921, 5.881, -4.852], [-3.921, 9.802, -4.852], [0.0, 1.96, -4.852], [0.0, 5.881, -4.852], [1.96, 5.881, -3.465], [-1.96, 1.96, -3.465], [-1.96, 5.881, -3.465], [-1.96, 9.802, -3.465], [-5.881, 5.881, -3.465], [1.96, 7.841, -2.079], [-1.96, 3.921, -2.079], [-1.96, 7.841, -2.079], [-5.881, 3.921, -2.079], [1.96, 3.921, -2.079], [-3.921, 7.841, -0.693], [0.0, 0.0, -0.693], [0.0, 3.921, -0.693], [0.0, 7.841, -0.693], [-3.921, 3.921, -0.693], [-3.921, 9.802, 0.693], [0.0, 1.96, 0.693], [0.0, 5.881, 0.693], [-3.921, 1.96, 0.693], [-3.921, 5.881, 0.693], [-1.96, 5.881, 2.079], [-1.96, 9.802, 2.079], [-5.881, 5.881, 2.079], [1.96, 5.881, 2.079], [-1.96, 1.96, 2.079], [-1.96, 7.841, 3.465], [-5.881, 3.921, 3.465], [1.96, 3.921, 3.465], [1.96, 7.841, 3.465], [-1.96, 3.921, 3.465], [0.0, 3.921, 4.852], [0.0, 7.841, 4.852], [-3.921, 3.921, 4.852], [-3.921, 7.841, 4.852], [0.0, 0.0, 4.852], [0.033, 5.894, 6.238], [-3.971, 1.97, 6.242], [-3.915, 5.883, 6.206], [-3.907, 9.801, 6.247], [-0.003, 1.927, 6.265], [-1.953, 5.929, 7.565], [-5.837, 5.84, 7.625], [-2.018, 1.904, 7.612], [1.997, 5.9, 7.648], [-1.986, 9.824, 7.702], [1.961, 3.886, 8.954], [-1.919, 3.941, 8.845], [-1.871, 7.83, 9.011], [-5.885, 3.945, 9.149], [1.92, 7.827, 9.154], [-3.935, 8.035, 10.294], [-0.028, 3.828, 10.272], [-0.044, 0.865, 10.452], [-3.76, 3.599, 10.302], [0.387, 7.106, 10.981], [-4.363, 10.189, 11.298], [-1.791, 7.559, 11.309], [-6.412, 3.82, 11.913], [-4.088, 5.072, 12.102], [-2.761, 1.818, 11.754], [-0.388, 5.1, 12.064], [-0.43, 2.5, 12.042], [-4.122, 7.378, 12.413], [1.618, 6.238, 12.813], [-1.884, 9.515, 12.492], [-4.213, 2.991, 13.439], [1.472, 4.0, 13.023], [-0.006, 8.139, 13.086], [-5.753, 5.767, 13.488], [-1.81, 3.826, 13.452], [-2.037, 6.774, 13.462], [-0.011, 0.863, 13.534], [-4.135, 9.446, 13.709], [-6.438, 3.479, 14.66], [-0.433, 5.502, 14.584], [-2.078, 1.676, 14.199], [-3.404, 5.056, 14.632], [2.64, 7.16, 14.77], [0.179, 2.971, 14.63], [-1.723, 8.904, 14.732], [-4.246, 7.478, 14.807], [0.48, 7.796, 15.835], [-4.335, 2.861, 16.01], [-5.491, 5.706, 16.053], [1.599, 4.854, 15.859], [-1.574, 3.82, 16.185], [-2.314, 6.786, 16.214], [-3.514, 9.686, 16.28], [-0.471, 1.014, 16.227], [2.35, 6.903, 17.354], [-4.404, 7.556, 17.39], [-1.431, 8.861, 17.384], [-0.316, 5.693, 17.291], [0.553, 3.061, 17.344], [-6.314, 3.719, 17.398], [-3.513, 4.933, 17.382], [-2.514, 1.737, 17.405], [0.382, 7.682, 18.664], [1.641, 4.88, 18.654], [-3.506, 9.651, 18.74], [-2.324, 6.795, 18.706], [-1.533, 3.805, 18.687], [-0.401, 0.974, 18.711], [-5.508, 5.731, 18.699], [-4.333, 2.93, 18.691], [-1.45, 8.774, 20.023], [-0.446, 5.74, 20.004], [2.457, 6.835, 20.007], [-4.388, 7.689, 20.034], [-3.428, 4.858, 20.03], [-2.458, 1.84, 20.018], [0.512, 2.921, 20.01], [-6.375, 3.793, 20.038], [0.43, 7.677, 21.338], [1.603, 4.897, 21.344], [-3.495, 9.63, 21.36], [-2.325, 6.816, 21.356], [-1.55, 3.777, 21.356], [-0.427, 1.0, 21.341], [-5.46, 5.724, 21.368], [-4.355, 2.93, 21.344], [-1.439, 8.822, 22.651], [-0.462, 5.675, 22.649], [2.504, 6.905, 22.638], [-4.372, 7.626, 22.662], [-3.416, 4.924, 22.671], [-2.499, 1.784, 22.63], [0.52, 2.995, 22.618], [-6.413, 3.735, 22.637]]}}, {"contact_face": "(112)", "contact_strains_percent": [-1.4, -2.6], "area_angstrom2": 76.9, "formula": "Ge38Ni57Si44Ta24", "electron_barrier_eV": 0.66, "hole_barrier_eV": 0.38, "interface_energy_J_per_m2": 0.44, "depth_of_the_deepest_atom_whose_bonding_differs_from_the_bulks_angstrom": 4.2, "k_mesh": [4, 4, 1], "largest_force_eV_per_angstrom": 0.098, "relaxation_settled": true, "thickest_mixed_layer_angstrom": 2.5, "contact_atoms": 81, "contact_atoms_over_3.6_angstrom_from_the_semiconductors": 36, "structure_from_the_learned_potential": {"lattice_angstrom": [[3.921, 7.841, 0.0], [-7.841, 3.921, 0.0], [0.053, -4.581, 34.504]], "species": ["Ta", "Ta", "Ta", "Ta", "Ni", "Ni", "Ni", "Ni", "Ni", "Ni", "Ni", "Ni", "Ta", "Ta", "Ta", "Ta", "Ni", "Si", "Ni", "Si", "Ni", "Si", "Ni", "Ni", "Ni", "Si", "Ni", "Ge", "Ge", "Si", "Ni", "Ge", "Ge", "Si", "Si", "Si", "Si", "Si", "Ge", "Ge", "Ge", "Ge", "Ge", "Si", "Si", "Si", "Si", "Si", "Ge", "Ge", "Ge", "Ge", "Ge", "Si", "Si", "Si", "Si", "Si", "Ge", "Ge", "Ge", "Ge", "Ge", "Si", "Si", "Si", "Si", "Si", "Ge", "Ge", "Ge", "Ge", "Ge", "Si", "Si", "Si", "Si", "Si", "Ge", "Ge", "Ge", "Ge", "Ge", "Si", "Si", "Si", "Si", "Si", "Ge", "Ge", "Ge", "Ge", "Ge", "Si", "Si", "Si", "Si", "Si", "Ni", "Ge", "Ge", "Ge", "Ge", "Ni", "Ni", "Ni", "Si", "Si", "Ni", "Ni", "Ni", "Si", "Ni", "Si", "Ni", "Ta", "Ta", "Ta", "Ta", "Ni", "Ni", "Ni", "Ni", "Ni", "Ni", "Ni", "Ni", "Ta", "Ta", "Ta", "Ta", "Ni", "Ni", "Ni", "Ni", "Ni", "Ni", "Ni", "Ni", "Ta", "Ta", "Ta", "Ta", "Ni", "Ni", "Ni", "Ni", "Ni", "Ni", "Ni", "Ni", "Ta", "Ta", "Ta", "Ta", "Ni", "Ni", "Ni", "Ni", "Ni", "Ni", "Ni", "Ni"], "cartesian_positions_angstrom": [[-0.18, 9.931, -15.189], [3.711, 7.942, -15.144], [1.786, 3.998, -15.094], [-2.129, 6.01, -15.063], [1.894, 6.346, -14.113], [-3.9, 4.493, -14.107], [-1.936, 8.413, -14.143], [-0.023, 2.422, -14.063], [-0.253, 4.957, -13.921], [1.663, 8.863, -13.961], [-2.125, 11.004, -13.978], [-4.084, 7.032, -13.869], [-3.934, 9.491, -12.973], [-2.058, 3.339, -12.911], [-0.082, 7.291, -12.798], [-5.898, 5.464, -12.844], [1.791, 4.042, -12.552], [-0.62, 9.921, -12.561], [-2.279, 5.902, -12.399], [3.365, 8.188, -12.456], [-2.125, 8.379, -11.554], [-0.11, 4.733, -11.669], [1.846, 6.336, -11.408], [-0.219, 2.428, -11.274], [1.522, 9.034, -11.481], [-4.118, 7.207, -11.492], [-2.334, 11.151, -11.484], [-3.983, 4.311, -11.264], [-3.879, 9.712, -10.298], [-0.248, 8.813, -10.248], [-1.81, 4.261, -10.197], [-6.64, 5.03, -9.82], [-0.364, 6.404, -9.936], [-1.633, 1.942, -9.46], [-4.798, 6.494, -9.34], [-1.97, 9.559, -8.872], [1.893, 6.046, -9.006], [-2.586, 5.856, -8.755], [-1.978, 3.77, -7.718], [2.049, 8.011, -7.696], [-5.953, 3.796, -7.68], [-5.812, 7.963, -7.693], [-1.993, 7.725, -7.394], [0.087, 7.852, -6.245], [-3.943, 3.9, -6.317], [-3.98, 7.868, -6.159], [-0.002, -0.002, -6.234], [0.008, 3.898, -6.327], [-3.921, 1.96, -4.852], [-3.921, 5.881, -4.852], [-3.921, 9.802, -4.852], [0.0, 1.96, -4.852], [0.0, 5.881, -4.852], [1.96, 5.881, -3.465], [-1.96, 1.96, -3.465], [-1.96, 5.881, -3.465], [-1.96, 9.802, -3.465], [-5.881, 5.881, -3.465], [1.96, 7.841, -2.079], [-1.96, 3.921, -2.079], [-1.96, 7.841, -2.079], [-5.881, 3.921, -2.079], [1.96, 3.921, -2.079], [-3.921, 7.841, -0.693], [0.0, 0.0, -0.693], [0.0, 3.921, -0.693], [0.0, 7.841, -0.693], [-3.921, 3.921, -0.693], [-3.921, 9.802, 0.693], [0.0, 1.96, 0.693], [0.0, 5.881, 0.693], [-3.921, 1.96, 0.693], [-3.921, 5.881, 0.693], [-1.96, 5.881, 2.079], [-1.96, 9.802, 2.079], [-5.881, 5.881, 2.079], [1.96, 5.881, 2.079], [-1.96, 1.96, 2.079], [-1.96, 7.841, 3.465], [-5.881, 3.921, 3.465], [1.96, 3.921, 3.465], [1.96, 7.841, 3.465], [-1.96, 3.921, 3.465], [0.0, 3.921, 4.852], [0.0, 7.841, 4.852], [-3.921, 3.921, 4.852], [-3.921, 7.841, 4.852], [0.0, 0.0, 4.852], [-0.094, 5.86, 6.279], [-3.925, 1.954, 6.23], [-3.861, 5.852, 6.305], [-4.032, 9.821, 6.092], [0.058, 1.98, 6.292], [-2.077, 9.754, 7.364], [1.944, 5.722, 7.544], [-5.775, 6.113, 7.765], [-1.967, 5.561, 7.862], [-2.636, 2.253, 8.267], [-0.432, 1.933, 8.565], [-2.794, 7.922, 8.712], [2.095, 7.754, 8.767], [-5.806, 3.67, 8.913], [0.468, 4.006, 9.193], [-5.136, 8.104, 9.02], [-1.844, 3.928, 9.517], [-5.689, 5.771, 10.0], [-0.027, 7.611, 10.178], [-3.842, 9.748, 10.204], [-1.866, 6.332, 10.043], [-3.914, 2.624, 10.184], [-0.018, 0.208, 10.227], [-3.459, 4.82, 10.925], [1.989, 6.531, 11.097], [0.262, 2.372, 11.157], [-1.821, 8.756, 11.056], [-4.071, 7.364, 11.389], [-2.124, 1.304, 11.39], [-0.097, 5.152, 11.532], [-5.885, 3.464, 11.601], [-1.945, 3.628, 12.341], [0.038, 7.6, 12.494], [-3.822, 9.695, 12.511], [-5.746, 5.852, 12.515], [-2.128, 6.261, 12.617], [-0.1, 0.477, 12.779], [-4.062, 2.3, 12.752], [1.878, 4.427, 12.815], [-1.941, 8.641, 13.674], [-3.864, 4.725, 13.679], [2.001, 6.756, 13.693], [0.024, 2.835, 13.74], [-6.024, 3.338, 14.097], [-2.1, 1.439, 14.005], [-4.059, 7.262, 13.995], [-0.164, 5.39, 14.034], [0.073, 7.701, 15.088], [-3.854, 9.609, 15.093], [-1.903, 3.77, 15.064], [-5.805, 5.71, 15.078], [1.871, 4.336, 15.477], [-2.063, 6.305, 15.463], [-0.088, 0.397, 15.495], [-4.017, 2.36, 15.495], [-1.918, 8.679, 16.437], [1.996, 6.705, 16.419], [-3.881, 4.762, 16.402], [0.033, 2.791, 16.42], [-0.148, 5.329, 16.652], [-4.06, 7.301, 16.66], [-2.095, 1.397, 16.672], [-6.008, 3.371, 16.706], [-5.895, 5.749, 17.613], [-1.973, 3.781, 17.599], [-3.919, 9.683, 17.624], [0.005, 7.726, 17.619], [-2.143, 6.331, 17.974], [1.789, 4.371, 17.983], [-4.084, 2.384, 18.027], [-0.166, 0.459, 18.019], [0.06, 2.792, 19.092], [-3.877, 4.728, 19.027], [2.037, 6.715, 19.069], [-1.912, 8.643, 19.104]]}, "structure_relaxed_in_r2scan": {"lattice_angstrom": [[3.921, 7.841, 0.0], [-7.841, 3.921, 0.0], [0.017, -4.546, 34.507]], "species": ["Ta", "Ta", "Ta", "Ta", "Ni", "Ni", "Ni", "Ni", "Ni", "Ni", "Ni", "Ni", "Ta", "Ta", "Ta", "Ta", "Ni", "Si", "Ni", "Si", "Ni", "Si", "Ni", "Ni", "Ni", "Si", "Ni", "Ge", "Ge", "Si", "Ni", "Ge", "Ge", "Si", "Si", "Si", "Si", "Si", "Ge", "Ge", "Ge", "Ge", "Ge", "Si", "Si", "Si", "Si", "Si", "Ge", "Ge", "Ge", "Ge", "Ge", "Si", "Si", "Si", "Si", "Si", "Ge", "Ge", "Ge", "Ge", "Ge", "Si", "Si", "Si", "Si", "Si", "Ge", "Ge", "Ge", "Ge", "Ge", "Si", "Si", "Si", "Si", "Si", "Ge", "Ge", "Ge", "Ge", "Ge", "Si", "Si", "Si", "Si", "Si", "Ge", "Ge", "Ge", "Ge", "Ge", "Si", "Si", "Si", "Si", "Si", "Ni", "Ge", "Ge", "Ge", "Ge", "Ni", "Ni", "Ni", "Si", "Si", "Ni", "Ni", "Ni", "Si", "Ni", "Si", "Ni", "Ta", "Ta", "Ta", "Ta", "Ni", "Ni", "Ni", "Ni", "Ni", "Ni", "Ni", "Ni", "Ta", "Ta", "Ta", "Ta", "Ni", "Ni", "Ni", "Ni", "Ni", "Ni", "Ni", "Ni", "Ta", "Ta", "Ta", "Ta", "Ni", "Ni", "Ni", "Ni", "Ni", "Ni", "Ni", "Ni", "Ta", "Ta", "Ta", "Ta", "Ni", "Ni", "Ni", "Ni", "Ni", "Ni", "Ni", "Ni"], "cartesian_positions_angstrom": [[-0.153, 9.882, -15.149], [3.753, 7.934, -15.114], [1.805, 3.98, -15.064], [-2.119, 5.966, -15.042], [1.875, 6.338, -14.119], [-3.922, 4.474, -14.089], [-1.984, 8.385, -14.174], [-0.032, 2.422, -14.069], [-0.229, 4.96, -13.89], [1.692, 8.833, -13.946], [-2.114, 10.951, -13.978], [-4.085, 7.029, -13.84], [-3.966, 9.487, -13.002], [-2.042, 3.327, -12.907], [-0.086, 7.322, -12.811], [-5.921, 5.457, -12.838], [1.771, 4.036, -12.521], [-0.586, 9.971, -12.506], [-2.28, 5.932, -12.449], [3.355, 8.195, -12.422], [-2.133, 8.408, -11.624], [-0.14, 4.764, -11.642], [1.828, 6.313, -11.411], [-0.22, 2.452, -11.261], [1.505, 9.05, -11.473], [-4.103, 7.211, -11.473], [-2.374, 11.172, -11.529], [-3.956, 4.361, -11.287], [-3.879, 9.727, -10.331], [-0.28, 8.715, -10.24], [-1.818, 4.279, -10.171], [-6.656, 5.014, -9.803], [-0.298, 6.356, -9.836], [-1.653, 1.944, -9.456], [-4.806, 6.463, -9.329], [-1.954, 9.575, -8.883], [1.935, 6.035, -8.97], [-2.606, 5.847, -8.701], [-1.993, 3.758, -7.704], [2.059, 8.027, -7.7], [-5.95, 3.796, -7.676], [-5.813, 7.946, -7.683], [-1.983, 7.736, -7.408], [0.092, 7.857, -6.243], [-3.948, 3.906, -6.302], [-3.971, 7.868, -6.156], [-0.002, -0.004, -6.222], [0.007, 3.897, -6.324], [-3.921, 1.96, -4.852], [-3.921, 5.881, -4.852], [-3.921, 9.802, -4.852], [0.0, 1.96, -4.852], [0.0, 5.881, -4.852], [1.96, 5.881, -3.465], [-1.96, 1.96, -3.465], [-1.96, 5.881, -3.465], [-1.96, 9.802, -3.465], [-5.881, 5.881, -3.465], [1.96, 7.841, -2.079], [-1.96, 3.921, -2.079], [-1.96, 7.841, -2.079], [-5.881, 3.921, -2.079], [1.96, 3.921, -2.079], [-3.921, 7.841, -0.693], [0.0, 0.0, -0.693], [0.0, 3.921, -0.693], [0.0, 7.841, -0.693], [-3.921, 3.921, -0.693], [-3.921, 9.802, 0.693], [0.0, 1.96, 0.693], [0.0, 5.881, 0.693], [-3.921, 1.96, 0.693], [-3.921, 5.881, 0.693], [-1.96, 5.881, 2.079], [-1.96, 9.802, 2.079], [-5.881, 5.881, 2.079], [1.96, 5.881, 2.079], [-1.96, 1.96, 2.079], [-1.96, 7.841, 3.465], [-5.881, 3.921, 3.465], [1.96, 3.921, 3.465], [1.96, 7.841, 3.465], [-1.96, 3.921, 3.465], [0.0, 3.921, 4.852], [0.0, 7.841, 4.852], [-3.921, 3.921, 4.852], [-3.921, 7.841, 4.852], [0.0, 0.0, 4.852], [-0.078, 5.869, 6.278], [-3.916, 1.956, 6.227], [-3.849, 5.86, 6.282], [-4.022, 9.818, 6.09], [0.114, 1.973, 6.306], [-2.07, 9.781, 7.364], [1.964, 5.733, 7.536], [-5.73, 6.129, 7.764], [-1.966, 5.625, 7.844], [-2.651, 2.234, 8.276], [-0.454, 1.939, 8.58], [-2.77, 7.944, 8.699], [2.084, 7.761, 8.776], [-5.777, 3.656, 8.956], [0.47, 3.993, 9.143], [-5.138, 8.103, 9.046], [-1.846, 3.956, 9.444], [-5.65, 5.76, 9.987], [-0.008, 7.602, 10.168], [-3.818, 9.745, 10.184], [-1.853, 6.336, 10.058], [-3.86, 2.607, 10.24], [-0.006, 0.199, 10.242], [-3.467, 4.837, 10.842], [2.017, 6.553, 11.11], [0.269, 2.358, 11.108], [-1.822, 8.711, 11.062], [-4.074, 7.374, 11.399], [-2.096, 1.271, 11.446], [-0.013, 5.126, 11.519], [-5.853, 3.431, 11.625], [-1.966, 3.64, 12.276], [0.031, 7.617, 12.477], [-3.834, 9.698, 12.483], [-5.756, 5.852, 12.488], [-2.093, 6.248, 12.573], [-0.054, 0.452, 12.802], [-4.014, 2.294, 12.815], [1.932, 4.402, 12.925], [-1.953, 8.655, 13.656], [-3.853, 4.74, 13.627], [1.975, 6.76, 13.683], [-0.009, 2.841, 13.686], [-5.982, 3.327, 14.143], [-2.069, 1.411, 14.061], [-4.003, 7.239, 14.047], [-0.143, 5.361, 14.068], [0.026, 7.716, 15.043], [-3.894, 9.645, 15.034], [-1.944, 3.778, 15.002], [-5.846, 5.732, 15.006], [1.883, 4.324, 15.508], [-2.057, 6.292, 15.486], [-0.077, 0.408, 15.525], [-4.009, 2.354, 15.526], [-1.958, 8.687, 16.385], [1.962, 6.728, 16.362], [-3.926, 4.77, 16.334], [0.001, 2.82, 16.348], [-0.127, 5.327, 16.71], [-4.05, 7.282, 16.727], [-2.078, 1.4, 16.753], [-5.998, 3.358, 16.773], [-5.926, 5.766, 17.587], [-2.001, 3.804, 17.571], [-3.951, 9.691, 17.59], [-0.027, 7.732, 17.603], [-2.122, 6.319, 18.024], [1.8, 4.35, 18.047], [-4.062, 2.382, 18.101], [-0.149, 0.436, 18.082], [-0.001, 2.798, 19.063], [-3.934, 4.774, 18.975], [1.984, 6.729, 19.046], [-1.948, 8.675, 19.087]]}}, {"contact_face": "(110)", "contact_strains_percent": [4.7, 1.2], "area_angstrom2": 92.2, "formula": "Ge57Ni74Si60Ta35", "electron_barrier_eV": 0.61, "hole_barrier_eV": 0.42, "interface_energy_J_per_m2": 0.63, "rough_electron_barriers_at_the_semiconductors_upper_and_lower_faces_from_the_field_in_its_middle_eV": [0.56, 0.67], "k_mesh": [4, 2, 1], "largest_force_eV_per_angstrom": 0.074, "relaxation_settled": true, "thickest_mixed_layer_angstrom": 0.6, "contact_atoms": 109, "contact_atoms_over_3.6_angstrom_from_the_semiconductors": 75, "structure_from_the_learned_potential": {"lattice_angstrom": [[-7.841, 0.0, 0.0], [-3.921, -11.762, 0.0], [-1.866, -4.486, 42.317]], "species": ["Ta", "Ta", "Ta", "Ta", "Ta", "Ni", "Ni", "Ni", "Ni", "Ni", "Ni", "Ni", "Ni", "Ni", "Ni", "Ni", "Ni", "Ni", "Ni", "Ni", "Ni", "Ni", "Ni", "Ni", "Ni", "Ta", "Ta", "Ta", "Ta", "Ta", "Si", "Si", "Si", "Si", "Ni", "Si", "Ni", "Ge", "Ge", "Si", "Ge", "Ge", "Ge", "Ge", "Ge", "Ge", "Ge", "Si", "Si", "Si", "Si", "Si", "Si", "Ge", "Ge", "Ge", "Ge", "Ge", "Ge", "Si", "Si", "Si", "Si", "Si", "Si", "Ge", "Ge", "Ge", "Ge", "Ge", "Ge", "Si", "Si", "Si", "Si", "Si", "Si", "Ge", "Ge", "Ge", "Ge", "Ge", "Ge", "Si", "Si", "Si", "Si", "Si", "Si", "Ge", "Ge", "Ge", "Ge", "Ge", "Ge", "Si", "Si", "Si", "Si", "Si", "Si", "Ge", "Ge", "Ge", "Ge", "Ge", "Ge", "Si", "Si", "Si", "Si", "Si", "Si", "Ge", "Ge", "Ge", "Ge", "Ge", "Ge", "Si", "Si", "Si", "Si", "Si", "Si", "Ge", "Ge", "Ge", "Ge", "Ge", "Ge", "Si", "Si", "Si", "Si", "Si", "Si", "Ge", "Ge", "Ge", "Ge", "Ge", "Ge", "Ni", "Ni", "Si", "Si", "Si", "Si", "Si", "Si", "Ta", "Ta", "Ta", "Ta", "Ni", "Ta", "Ni", "Ni", "Ni", "Ni", "Ni", "Ni", "Ni", "Ni", "Ni", "Ni", "Ni", "Ni", "Ni", "Ni", "Ni", "Ni", "Ni", "Ni", "Ni", "Ta", "Ta", "Ta", "Ta", "Ta", "Ta", "Ta", "Ta", "Ta", "Ta", "Ni", "Ni", "Ni", "Ni", "Ni", "Ni", "Ni", "Ni", "Ni", "Ni", "Ta", "Ta", "Ta", "Ta", "Ta", "Ni", "Ni", "Ni", "Ni", "Ni", "Ni", "Ni", "Ni", "Ni", "Ni", "Ta", "Ta", "Ta", "Ta", "Ta", "Ni", "Ni", "Ni", "Ni", "Ni", "Ni", "Ni", "Ni", "Ni", "Ni"], "cartesian_positions_angstrom": [[-8.177, -5.649, -16.588], [-4.275, -8.04, -16.548], [-4.22, -3.256, -16.526], [-0.311, -0.945, -16.493], [-8.166, -10.371, -16.466], [-9.588, -7.96, -16.51], [-3.02, -5.525, -16.518], [-5.65, -5.634, -16.493], [-6.937, -7.935, -16.456], [-6.891, -3.183, -16.469], [-5.653, -10.313, -16.438], [-1.696, -3.247, -16.443], [-10.855, -10.294, -16.419], [-2.993, -0.865, -16.408], [-5.625, -0.896, -16.39], [-3.321, -6.942, -14.557], [-8.474, -6.988, -14.556], [-4.58, -4.64, -14.536], [-7.242, -4.62, -14.545], [-4.59, -9.346, -14.412], [-8.561, -2.233, -14.38], [-7.164, -9.36, -14.371], [-3.311, -2.29, -14.356], [-4.525, -0.007, -14.313], [-11.172, -11.688, -14.325], [-9.877, -9.215, -14.225], [-5.94, -11.647, -14.184], [-5.992, -2.261, -14.195], [-2.031, -4.576, -14.176], [-5.946, -6.981, -14.169], [-9.826, -6.895, -12.677], [-5.905, -4.685, -12.659], [-9.783, -11.225, -12.588], [-7.778, -8.208, -12.451], [-7.828, -5.869, -12.455], [-3.827, -3.479, -12.443], [-3.934, -5.79, -12.423], [-4.183, -8.183, -12.373], [-8.115, -3.481, -12.364], [-3.652, -0.034, -12.005], [-0.35, -0.024, -11.975], [-7.767, -9.777, -10.576], [-3.86, -1.96, -10.541], [-3.977, -9.773, -10.478], [-7.902, -1.957, -10.45], [-7.828, -5.919, -10.262], [-3.908, -5.866, -10.234], [-9.772, -9.77, -9.181], [-5.861, -1.968, -9.163], [-5.898, -9.76, -9.055], [-1.984, -1.989, -9.042], [-5.876, -5.892, -8.916], [-9.785, -5.884, -8.917], [-9.796, -11.749, -7.748], [-1.972, 0.009, -7.676], [-9.793, -7.899, -7.632], [-5.878, -3.865, -7.64], [-5.883, -7.868, -7.575], [-1.961, -3.898, -7.584], [-7.852, -7.852, -6.222], [-7.829, -3.906, -6.23], [-3.906, -7.854, -6.229], [-3.932, -3.91, -6.229], [-3.937, 0.003, -6.28], [0.01, 0.003, -6.291], [-7.841, -5.881, -4.852], [-7.841, -1.96, -4.852], [-3.921, -5.881, -4.852], [-3.921, -1.96, -4.852], [-7.841, -9.802, -4.852], [-3.921, -9.802, -4.852], [-5.881, -9.802, -3.465], [-5.881, -5.881, -3.465], [-9.802, -9.802, -3.465], [-1.96, -5.881, -3.465], [-1.96, -1.96, -3.465], [-5.881, -1.96, -3.465], [-5.881, -7.841, -2.079], [-5.881, -3.921, -2.079], [-9.802, -7.841, -2.079], [-1.96, -3.921, -2.079], [-5.881, -11.762, -2.079], [-9.802, -11.762, -2.079], [-3.921, -11.762, -0.693], [-3.921, -7.841, -0.693], [-7.841, -11.762, -0.693], [-7.841, -7.841, -0.693], [-7.841, -3.921, -0.693], [-3.921, -3.921, -0.693], [-3.921, -9.802, 0.693], [-3.921, -5.881, 0.693], [-7.841, -9.802, 0.693], [-7.841, -5.881, 0.693], [-7.841, -1.96, 0.693], [-3.921, -1.96, 0.693], [-5.881, -1.96, 2.079], [-9.802, -9.802, 2.079], [-1.96, -1.96, 2.079], [-5.881, -9.802, 2.079], [-5.881, -5.881, 2.079], [-1.96, -5.881, 2.079], [-9.802, -11.762, 3.465], [-9.802, -7.841, 3.465], [-5.881, -11.762, 3.465], [-5.881, -7.841, 3.465], [-5.881, -3.921, 3.465], [-1.96, -3.921, 3.465], [-3.921, -3.921, 4.852], [-7.841, -11.762, 4.852], [-7.841, -3.921, 4.852], [-3.921, -11.762, 4.852], [-3.921, -7.841, 4.852], [-7.841, -7.841, 4.852], [-3.912, -1.959, 6.256], [-7.848, -9.808, 6.258], [-7.84, -1.963, 6.219], [-3.92, -9.799, 6.24], [-3.918, -5.883, 6.246], [-7.846, -5.881, 6.239], [-5.905, -1.952, 7.616], [-5.87, -9.817, 7.637], [-1.924, -1.962, 7.633], [-5.888, -5.885, 7.628], [-9.796, -5.872, 7.646], [-9.821, -9.821, 7.655], [-5.855, -3.909, 8.996], [-5.912, -7.851, 9.02], [-9.799, -7.844, 9.032], [-1.909, -0.014, 9.034], [-1.909, -3.909, 9.043], [-5.941, -0.029, 9.051], [-3.915, -0.068, 10.306], [-3.943, -7.742, 10.386], [-3.897, -3.853, 10.38], [-7.775, -3.998, 10.444], [-7.854, -7.878, 10.448], [-0.02, -0.031, 10.543], [-7.873, -9.918, 11.703], [-3.91, -5.772, 11.772], [-3.936, -1.927, 11.824], [-7.789, -5.968, 11.877], [-3.986, -9.541, 11.905], [-7.97, -2.276, 12.082], [-3.888, -11.746, 12.8], [-2.166, -3.114, 13.11], [-9.801, -10.14, 13.178], [-1.96, -5.483, 13.206], [-5.856, -1.301, 13.218], [-5.983, -10.152, 13.228], [-5.796, -5.679, 13.292], [-2.112, -0.873, 13.324], [-7.886, -2.065, 14.847], [-3.98, -9.021, 14.85], [-3.939, -4.27, 14.926], [-7.833, -6.674, 14.892], [-10.37, -11.482, 14.943], [-7.839, -11.329, 15.036], [-6.49, -4.331, 15.017], [-2.547, -6.74, 15.027], [-9.173, -9.046, 15.048], [-9.092, -4.36, 15.082], [-5.106, -11.431, 15.1], [-6.56, -9.037, 15.112], [-5.124, -6.793, 15.112], [-5.165, -2.038, 15.2], [-2.631, -1.955, 15.233], [-7.513, -5.381, 17.066], [-7.473, -0.689, 17.056], [-3.583, -7.73, 17.071], [-8.787, -7.679, 17.091], [-4.856, -5.344, 17.147], [-4.866, -10.027, 17.136], [-0.992, -2.979, 17.154], [-4.866, -0.607, 17.191], [-3.637, -3.012, 17.172], [-7.532, -10.045, 17.181], [-10.056, -10.126, 17.15], [-2.203, -5.43, 17.167], [-6.147, -3.093, 17.202], [-6.106, -7.763, 17.211], [-2.156, -0.679, 17.254], [-4.054, -4.282, 19.34], [-7.966, -1.917, 19.322], [-7.978, -11.323, 19.357], [-4.044, -8.968, 19.321], [-7.977, -6.622, 19.314], [-5.264, -6.685, 19.347], [-1.342, -4.34, 19.319], [-5.261, -1.991, 19.342], [-5.25, -11.377, 19.365], [-9.183, -9.035, 19.292], [-6.563, -9.066, 19.35], [-2.658, -6.711, 19.311], [-6.58, -4.374, 19.322], [-2.645, -2.016, 19.351], [-10.499, -11.414, 19.289], [-2.227, -5.404, 21.495], [-6.153, -3.061, 21.504], [-2.226, -0.705, 21.505], [-10.072, -10.109, 21.474], [-6.151, -7.751, 21.503], [-3.633, -7.666, 21.487], [-7.554, -5.326, 21.496], [-3.644, -2.975, 21.505], [-7.56, -0.622, 21.477], [-7.56, -10.024, 21.51], [-4.944, -10.026, 21.502], [-8.861, -7.679, 21.477], [-4.94, -5.328, 21.505], [-8.864, -2.985, 21.486], [-4.949, -0.635, 21.507], [-7.971, -6.611, 23.667], [-4.058, -4.284, 23.683], [-7.976, -1.945, 23.666], [-7.98, -11.339, 23.661], [-4.05, -8.959, 23.651], [-9.175, -9.027, 23.628], [-5.261, -6.669, 23.66], [-1.353, -4.335, 23.666], [-5.265, -1.994, 23.681], [-5.255, -11.398, 23.659], [-10.498, -11.428, 23.617], [-6.572, -9.062, 23.665], [-2.65, -6.709, 23.665], [-6.586, -4.355, 23.688], [-2.66, -2.026, 23.65]]}, "structure_relaxed_in_r2scan": {"lattice_angstrom": [[-7.841, 0.0, 0.0], [-3.921, -11.762, 0.0], [-1.883, -4.476, 42.327]], "species": ["Ta", "Ta", "Ta", "Ta", "Ta", "Ni", "Ni", "Ni", "Ni", "Ni", "Ni", "Ni", "Ni", "Ni", "Ni", "Ni", "Ni", "Ni", "Ni", "Ni", "Ni", "Ni", "Ni", "Ni", "Ni", "Ta", "Ta", "Ta", "Ta", "Ta", "Si", "Si", "Si", "Si", "Ni", "Si", "Ni", "Ge", "Ge", "Si", "Ge", "Ge", "Ge", "Ge", "Ge", "Ge", "Ge", "Si", "Si", "Si", "Si", "Si", "Si", "Ge", "Ge", "Ge", "Ge", "Ge", "Ge", "Si", "Si", "Si", "Si", "Si", "Si", "Ge", "Ge", "Ge", "Ge", "Ge", "Ge", "Si", "Si", "Si", "Si", "Si", "Si", "Ge", "Ge", "Ge", "Ge", "Ge", "Ge", "Si", "Si", "Si", "Si", "Si", "Si", "Ge", "Ge", "Ge", "Ge", "Ge", "Ge", "Si", "Si", "Si", "Si", "Si", "Si", "Ge", "Ge", "Ge", "Ge", "Ge", "Ge", "Si", "Si", "Si", "Si", "Si", "Si", "Ge", "Ge", "Ge", "Ge", "Ge", "Ge", "Si", "Si", "Si", "Si", "Si", "Si", "Ge", "Ge", "Ge", "Ge", "Ge", "Ge", "Si", "Si", "Si", "Si", "Si", "Si", "Ge", "Ge", "Ge", "Ge", "Ge", "Ge", "Ni", "Ni", "Si", "Si", "Si", "Si", "Si", "Si", "Ta", "Ta", "Ta", "Ta", "Ni", "Ta", "Ni", "Ni", "Ni", "Ni", "Ni", "Ni", "Ni", "Ni", "Ni", "Ni", "Ni", "Ni", "Ni", "Ni", "Ni", "Ni", "Ni", "Ni", "Ni", "Ta", "Ta", "Ta", "Ta", "Ta", "Ta", "Ta", "Ta", "Ta", "Ta", "Ni", "Ni", "Ni", "Ni", "Ni", "Ni", "Ni", "Ni", "Ni", "Ni", "Ta", "Ta", "Ta", "Ta", "Ta", "Ni", "Ni", "Ni", "Ni", "Ni", "Ni", "Ni", "Ni", "Ni", "Ni", "Ta", "Ta", "Ta", "Ta", "Ta", "Ni", "Ni", "Ni", "Ni", "Ni", "Ni", "Ni", "Ni", "Ni", "Ni"], "cartesian_positions_angstrom": [[-8.136, -5.663, -16.57], [-4.232, -8.06, -16.535], [-4.177, -3.261, -16.515], [-0.271, -0.964, -16.466], [-8.154, -10.368, -16.436], [-9.53, -8.003, -16.499], [-2.957, -5.528, -16.502], [-5.591, -5.671, -16.487], [-6.884, -7.942, -16.438], [-6.824, -3.197, -16.445], [-5.625, -10.338, -16.425], [-1.651, -3.278, -16.407], [-10.823, -10.302, -16.408], [-2.936, -0.88, -16.378], [-5.572, -0.937, -16.375], [-3.348, -6.907, -14.561], [-8.493, -6.996, -14.55], [-4.612, -4.62, -14.525], [-7.286, -4.576, -14.528], [-4.628, -9.331, -14.419], [-8.612, -2.204, -14.361], [-7.156, -9.338, -14.368], [-3.326, -2.279, -14.351], [-4.537, 0.003, -14.317], [-11.202, -11.675, -14.322], [-9.891, -9.208, -14.188], [-5.956, -11.624, -14.17], [-6.001, -2.255, -14.176], [-2.049, -4.601, -14.182], [-5.951, -6.941, -14.187], [-9.852, -6.92, -12.674], [-5.929, -4.631, -12.643], [-9.801, -11.225, -12.577], [-7.777, -8.197, -12.465], [-7.842, -5.867, -12.472], [-3.824, -3.479, -12.444], [-3.967, -5.782, -12.414], [-4.189, -8.175, -12.389], [-8.173, -3.485, -12.351], [-3.683, -0.03, -11.986], [-0.353, -0.008, -11.966], [-7.782, -9.754, -10.573], [-3.856, -1.962, -10.534], [-3.982, -9.753, -10.467], [-7.895, -1.944, -10.451], [-7.829, -5.925, -10.266], [-3.911, -5.882, -10.219], [-9.777, -9.767, -9.17], [-5.855, -1.972, -9.161], [-5.91, -9.78, -9.046], [-1.979, -1.988, -9.036], [-5.882, -5.909, -8.903], [-9.781, -5.874, -8.904], [-9.8, -11.751, -7.742], [-1.973, -0.001, -7.664], [-9.793, -7.904, -7.629], [-5.88, -3.862, -7.642], [-5.886, -7.892, -7.573], [-1.959, -3.883, -7.577], [-7.852, -7.85, -6.219], [-7.828, -3.91, -6.228], [-3.908, -7.852, -6.229], [-3.932, -3.915, -6.229], [-3.939, 0.002, -6.276], [0.01, 0.001, -6.286], [-7.841, -5.881, -4.852], [-7.841, -1.96, -4.852], [-3.921, -5.881, -4.852], [-3.921, -1.96, -4.852], [-7.841, -9.802, -4.852], [-3.921, -9.802, -4.852], [-5.881, -9.802, -3.465], [-5.881, -5.881, -3.465], [-9.802, -9.802, -3.465], [-1.96, -5.881, -3.465], [-1.96, -1.96, -3.465], [-5.881, -1.96, -3.465], [-5.881, -7.841, -2.079], [-5.881, -3.921, -2.079], [-9.802, -7.841, -2.079], [-1.96, -3.921, -2.079], [-5.881, -11.762, -2.079], [-9.802, -11.762, -2.079], [-3.921, -11.762, -0.693], [-3.921, -7.841, -0.693], [-7.841, -11.762, -0.693], [-7.841, -7.841, -0.693], [-7.841, -3.921, -0.693], [-3.921, -3.921, -0.693], [-3.921, -9.802, 0.693], [-3.921, -5.881, 0.693], [-7.841, -9.802, 0.693], [-7.841, -5.881, 0.693], [-7.841, -1.96, 0.693], [-3.921, -1.96, 0.693], [-5.881, -1.96, 2.079], [-9.802, -9.802, 2.079], [-1.96, -1.96, 2.079], [-5.881, -9.802, 2.079], [-5.881, -5.881, 2.079], [-1.96, -5.881, 2.079], [-9.802, -11.762, 3.465], [-9.802, -7.841, 3.465], [-5.881, -11.762, 3.465], [-5.881, -7.841, 3.465], [-5.881, -3.921, 3.465], [-1.96, -3.921, 3.465], [-3.921, -3.921, 4.852], [-7.841, -11.762, 4.852], [-7.841, -3.921, 4.852], [-3.921, -11.762, 4.852], [-3.921, -7.841, 4.852], [-7.841, -7.841, 4.852], [-3.913, -1.957, 6.258], [-7.847, -9.808, 6.256], [-7.84, -1.962, 6.217], [-3.918, -9.799, 6.242], [-3.916, -5.883, 6.243], [-7.847, -5.882, 6.236], [-5.907, -1.952, 7.616], [-5.871, -9.815, 7.635], [-1.923, -1.961, 7.63], [-5.888, -5.892, 7.616], [-9.797, -5.872, 7.641], [-9.815, -9.824, 7.652], [-5.869, -3.919, 8.975], [-5.911, -7.848, 9.015], [-9.794, -7.844, 9.018], [-1.913, -0.01, 9.03], [-1.923, -3.908, 9.04], [-5.934, -0.028, 9.058], [-3.909, -0.087, 10.32], [-3.933, -7.746, 10.367], [-3.925, -3.864, 10.358], [-7.781, -3.982, 10.424], [-7.855, -7.869, 10.435], [-0.021, -0.03, 10.525], [-7.874, -9.913, 11.697], [-3.904, -5.781, 11.77], [-3.935, -1.955, 11.853], [-7.796, -5.952, 11.878], [-3.995, -9.505, 11.943], [-7.948, -2.26, 12.078], [-3.925, -11.719, 12.775], [-2.121, -3.101, 13.174], [-9.798, -10.135, 13.178], [-1.962, -5.471, 13.21], [-5.863, -1.254, 13.207], [-6.007, -10.16, 13.23], [-5.796, -5.66, 13.273], [-2.126, -0.86, 13.339], [-7.889, -2.067, 14.848], [-3.99, -9.019, 14.852], [-3.943, -4.264, 14.914], [-7.814, -6.682, 14.869], [-10.383, -11.465, 14.936], [-7.85, -11.346, 15.007], [-6.483, -4.344, 15.024], [-2.566, -6.732, 15.027], [-9.176, -9.027, 15.051], [-9.086, -4.362, 15.091], [-5.11, -11.429, 15.092], [-6.588, -9.021, 15.098], [-5.114, -6.794, 15.083], [-5.176, -2.038, 15.177], [-2.681, -1.944, 15.241], [-7.49, -5.399, 17.05], [-7.426, -0.735, 17.05], [-3.555, -7.749, 17.07], [-8.761, -7.677, 17.072], [-4.813, -5.357, 17.117], [-4.836, -10.033, 17.127], [-0.948, -2.98, 17.128], [-4.813, -0.616, 17.153], [-3.613, -3.036, 17.178], [-7.515, -10.057, 17.161], [-10.038, -10.129, 17.147], [-2.183, -5.434, 17.165], [-6.126, -3.099, 17.192], [-6.083, -7.754, 17.201], [-2.125, -0.687, 17.255], [-4.08, -4.276, 19.343], [-7.987, -1.912, 19.335], [-8.003, -11.321, 19.352], [-4.069, -8.953, 19.326], [-8.005, -6.617, 19.319], [-5.332, -6.652, 19.346], [-1.411, -4.316, 19.306], [-5.323, -1.965, 19.336], [-5.317, -11.345, 19.36], [-9.244, -9.01, 19.276], [-6.619, -9.019, 19.333], [-2.712, -6.669, 19.306], [-6.645, -4.324, 19.326], [-2.694, -1.975, 19.348], [-10.559, -11.364, 19.285], [-2.186, -5.419, 21.508], [-6.106, -3.074, 21.516], [-2.186, -0.72, 21.513], [-10.027, -10.121, 21.483], [-6.11, -7.766, 21.503], [-3.559, -7.711, 21.49], [-7.474, -5.383, 21.503], [-3.567, -3.031, 21.509], [-7.484, -0.672, 21.484], [-7.476, -10.082, 21.507], [-4.853, -10.058, 21.51], [-8.778, -7.716, 21.481], [-4.856, -5.362, 21.512], [-8.776, -3.028, 21.494], [-4.868, -0.671, 21.515], [-7.986, -6.606, 23.678], [-4.076, -4.275, 23.706], [-7.989, -1.936, 23.676], [-7.996, -11.335, 23.67], [-4.062, -8.948, 23.663], [-9.224, -9.006, 23.653], [-5.315, -6.641, 23.666], [-1.4, -4.317, 23.695], [-5.319, -1.979, 23.699], [-5.314, -11.382, 23.671], [-10.545, -11.387, 23.63], [-6.616, -9.009, 23.677], [-2.694, -6.67, 23.69], [-6.637, -4.313, 23.709], [-2.705, -1.998, 23.661]]}}], "notes_on_the_results": {"notes": ["at hole barriers under 0.13 eV the Fermi level is inside r²SCAN's own valence band, whose holes may hold the barrier up", "in 2 of its 3 cells the two crystals have mixed, so the interface isn't abrupt: the barrier there is that of the mixed layer found, and not of the contact's own crystal and face, and the interface energy includes the heat of that reaction, as far as this thin cell and short search let it go", "the search could add or remove atoms at the chemical potentials given, as if from a reservoir, and the interface energy includes what that gained; had the two crystals been their only source, with pure elements left over, the same cells would give 0.83 J/m², or less if those elements reacted in turn"]}, "run_times": ["structure search with the learned potential PET-MAD, 4 runs (163 to 226 atoms): 771 to 1,230 s each on 16 vCPUs (AMD EPYC).", "r²SCAN relaxation in our DFT code, 2 runs (163 to 185 atoms): 304 to 432 s each on 16 vCPUs (AMD EPYC, Intel Xeon).", "r²SCAN single point in our DFT code (185 atoms): 561 s on 60 vCPUs (AMD EPYC).", "r²SCAN single point in our DFT code (163 atoms): 448 s on 16 vCPUs (Intel Xeon).", "r²SCAN relaxation in our DFT code (226 atoms): 176 s on 60 vCPUs (AMD EPYC).", "r²SCAN single point in our DFT code (226 atoms): 326 s on 60 vCPUs (AMD EPYC)."]}